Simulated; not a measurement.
{"formula": "Fe5Rh4Ir", "space_group": "P4/mmm", "property": "optical response and colour of a metal", "method": {"name": "r²SCAN", "program": "dft", "known_error": "In our tests on 21 metals, its reflectance near 633 nm missed the measured one by 4 percentage points in the median, but by 19 to 28 in copper, TiN and AuAl₂, and in an earlier test by 38 in VN."}, "notes": ["The spectrum is that of independent particles, without local fields or spin–orbit coupling. The free electrons' damping isn't calculated, but taken as 0.1 eV. The transitions between bands are smeared by 0.1 eV, and their lifetimes, which would smooth peaks and dips, are left out.", "A reflectance is a flat surface's at normal incidence, and the colour is that of its mirror reflection in daylight. They and ε are means over polarisations. The film is free-standing and has that mean ε, and the sunlight is AM1.5G. The sphere is far smaller than the wavelength, and a value for a range is a mean over photon energy. The dip is the lowest clear local minimum from 390 to 750 nm, and its place is only rough.", "These are the figures of the magnetic order that is given, and can change much with that order. The plasma energy and colour can be far off if the moments are false.", "The lowest plasmon is taken as the first energy at which ε₁ rises through zero with an ε₂ under 2, or under 5 if that zero is sharp. The strongest peak of energy loss can lie far higher. Over 8 eV ε₁ often grazes zero, so the plasmon can be many eV wide, and another zero could have counted. Its energy hasn't been tested against measurement.", "The remaining notes are on the crystal's structure and ground state.", "r²SCAN puts the magnetic metals Cr, Fe and Co too low in energy beside many of their compounds, so one that has been made can seem unstable, most of all where that element is among its competing phases.", "The magnetic orders were compared without spin–orbit coupling, which is strong on Rh and Ir, and can change which is lowest.", "r²SCAN can give a metal moments that are too large, or that the real one lacks, and can choose the wrong order."], "values": {"unscreened_plasma_energy_of_free_electrons_eV": 5.38, "least_unscreened_plasma_energy_over_polarisations_eV": 5.06, "polarisation_of_plasmon_and_onset": "none, as they are those of the mean ε", "lowest_plasmon_eV": 19.2, "interband_onset_eV": null, "reflectance_percent": {"450 nm": 57, "550 nm": 53, "633 nm": 55, "650 nm": 56}, "permittivity_at_633_nm": {"ε1": 3.8, "ε2": 24}, "dip_in_reflectance": {"wavelength_nm": 570, "reflectance_percent": 53}, "interband_ε2": {"0.5 eV": 17, "0.75 eV": 17, "1 eV": 22, "1.25 eV": 20, "1.5 eV": 22, "2 eV": 23, "3 eV": 25, "5 eV": 7.0}, "colour_CIELAB": {"L*": 79, "a*": 1, "b*": -3, "C*": 3}, "sunlight_absorbed_by_an_opaque_piece_percent": 42, "daylight_through_a_10_nm_film_percent": 17, "width_of_hyperbolic_range_eV": 0.0, "absorption_of_a_small_sphere_in_water_um2_per_um3": {"400 to 700 nm": 9.5, "700 to 1350 nm": 4.9}, "mean_interband_ε2_from_800_to_2500_nm": 20}, "structure": {"cell": {"a": 2.994, "c": 14.99}, "sites": [["Fe", "1a", 0, 0, 0], ["Fe", "2g", 0, 0, 0.1995], ["Fe", "2g", 0, 0, 0.3992], ["Rh", "2h", 0.5, 0.5, 0.0998], ["Rh", "2h", 0.5, 0.5, 0.2988], ["Ir", "1d", 0.5, 0.5, 0.5]], "relaxed_in": "r²SCAN", "starting_structure": "a calculated one from the Alexandria database"}, "ground_state": {"method": "r²SCAN", "program": "dft", "energy_above_hull_meV_per_atom": 12, "magnetic_order": "ferromagnetic"}, "notes_on_the_results": {"notes": ["The free electrons' plasma energy is 5.38 eV (5.5 across c and 5.1 along c). The mean ε₁ first rises through zero at 1.13 eV, but with an ε₂ of 24 that is too damped to count as a plasmon. The lowest zero that is sharp, or has little loss, is the plasmon at 19.20 eV.", "Up to 8 eV, the mean ε₂ of the transitions between bands has a local peak of 32 at 1.7 eV. It is already over 1 at 0.3 eV, the lowest energy that is looked at, so no onset is given. A clear window, in which it stays under 1 just above the plasmon, is looked for only where the plasmon lies under 5 eV.", "Between 0.5 and 5 eV, a small sphere of it in water absorbs with its most prominent peak at 1.28 eV, where its cross-section for each volume is 5.6 μm² per μm³ and ε is 4.0 + 22i for the polarisation that absorbs most. By 5 eV that cross-section has risen further, to 69. The sphere's plasmon needs ε₁ near −3.5 and a small ε₂.", "From 2.74 eV to 2.90 eV, ε₁ is negative for one polarisation and positive for another. But to count as hyperbolic it has to be larger in size than ε₂ in both, and no such range is 0.05 eV wide. Within that stretch it comes nearest at 2.84 eV, where ε is 0.67 + 25i across c and −0.69 + 26i along c."]}, "run_times": {"this_property": ["r²SCAN single point with independent-particle optics (10 atoms, 648 k-points, 188 bands, k·p interpolation between the k-points, spin-polarised): 4.7 min on 4 vCPUs (Intel Xeon)."]}}